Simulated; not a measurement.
{"formula": "Co6NiP4", "space_group": "P-6m2", "property": "magnetocrystalline anisotropy and orbital moments", "method": {"name": "r²SCAN with spin–orbit coupling, in the projected form, by second variation, summed by tetrahedra, without the spins' canting", "program": "dft", "known_error": "On 20 ferromagnetic metals in our tests, given their measured structures and orders, it had the measured easy direction for 16 and the anisotropy constant within a factor of two for 10, but another order can reverse its sign. r²SCAN has no unique form for spins that can tilt. On 60 random magnets with small cells, in the DFT code but with smearing, older PAW data and coarser k-meshes, the spin–orbit part in its multicollinear form, which we trust less, differed from the projected form's by a median of 21%, and had the other sign for 6."}, "notes": ["The anisotropy is for 0 K, and includes the dipolar energy. We haven't tested the orbital moments against measurements.", "The remaining notes are on the crystal's structure and ground state.", "r²SCAN puts the magnetic metals Cr, Fe and Co too low in energy beside many of their compounds, so one that has been made can seem unstable, most of all where that element is among its competing phases.", "r²SCAN can give a metal moments that are too large, or that the real one lacks, and can choose the wrong order."], "caution": "The crystal's structure or ground state is in some doubt; see the notes after the results.", "structure": {"cell": {"a": 6.524, "c": 3.205}, "sites": [["Co", "3j", 0.5367, 0.4633, 0], ["Co", "3k", 0.197, 0.803, 0.5], ["Ni", "1a", 0, 0, 0], ["P", "1c", "1/3", "2/3", 0], ["P", "3k", 0.8223, 0.1777, 0.5]], "relaxed_in": "r²SCAN", "starting_structure": "a calculated one from the Alexandria database"}, "values": {"anisotropy_constant_MJ_per_m3": 0.024, "anisotropy_energy_meV_per_magnetic_atom": 0.0059, "easy_axis": "c", "hard_axis": "b", "direction_is_clear_of_the_k_point_error": true, "orbital_moments_μB": {"spins along c": {"Co1": 0.025}, "spins along [210]": {"Co1": 0.012}}}, "ground_state": {"method": "r²SCAN", "program": "dft", "energy_above_hull_meV_per_atom": 44, "magnetic_order": "antiferromagnetic", "kind_of_order_is_decided_in_this_method": false}, "notes_on_the_results": {"notes": ["In the calculated order, spins are parallel out to 2.54 Å, and opposed in all of the Co1–Co1 pairs at 3.20 Å and in 2/3 at 3.98 Å. An element's sites are numbered as they come in the structure. The real crystal's pattern can be another.", "Spin–orbit coupling is added to the collinear state by second variation. In r²SCAN the spin moments within atomic spheres are Co1 ±0.60 and ±0.49 μB.", "The easiest direction is c. Spins along [210] cost 0.0059 meV per magnetic atom more, and along b, the hardest, 0.0098. The barrier between the first two is K = 0.0241 MJ/m³, to within about 0.0063 from the k-points and how they are summed. The order has less symmetry than the crystal, and this is for the domain whose spins are reversed by the shortest step along [110] and kept by that along b.", "In meV per magnetic atom, the energy along [210] less that along c is made of +0.0052 from spin–orbit coupling in second variation with smearing, +0.0029 from removing the smearing and −0.0023 from the dipolar fields between the atoms (without a sample's shape). Half the change in each element's spin–orbit energy is Co +0.0018, Ni +0.0020, P −0.0001. That splits what two elements cause together equally between them, and would add up to the first part if second order were exact. The shares leave out what removing the smearing adds, so they are at best a rough guide to which element causes the anisotropy.", "Orbital moments are means over a site's atoms, projected on orthogonalised (Löwdin) atomic orbitals, in second variation, and positive where parallel to the atom's spin.", "The dipolar part is summed over the spin density of the run without spin–orbit coupling. It leaves out each atom's field on itself, taking an atom to be all the points that lie nearest to it. With touching spheres as the atoms, it would be −0.0022 meV per magnetic atom, in place of −0.0023.", "In its projected form, r²SCAN sees the spin density only along the direction that is being tested, so a tilt of the spins away from that direction has no exchange field. Symmetry lets the spins cant when they lie along some of these directions. The projected form leaves out the energy of that canting, which can exceed the whole anisotropy, and reverse its sign.", "The finest k-mesh has 1,728 points. The directions' energies are summed on it by tetrahedra, which have no smearing but converge more slowly with the k-mesh. The density, the spin and orbital moments and the elements' shares have a Gaussian smearing of 0.1 eV. The PAW data and the cutoff, of 561 eV, are the defaults of the DFT code.", "The remaining notes are on the crystal's structure and ground state.", "The magnetic order is undecided, since the lowest states are too close to rank with confidence."]}, "run_times": {"this_property": ["r²SCAN single point (22 atoms, 6×6×6 k-mesh, spin-polarised): 61 s on 8 vCPUs (Intel Xeon).", "NumPy and SciPy, dipolar sum over the spin density: 10 s on 8 vCPUs (Intel Xeon).", "r²SCAN single point with force-theorem magnetic anisotropy, continued from the converged state (22 atoms, 6×6×6 k-mesh, 12×12×12 k-mesh for the non-self-consistent bands, spin-polarised): 12 min on 8 vCPUs (Intel Xeon).", "Together these used 1.7 vCPU-hours."]}}